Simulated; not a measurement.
{"series": "On fluorinated anatase TiO₂(101), with 10.3 F per nm², one Ti atom takes 3 of an anionic ligand in exchange for the surface's halide", "what_changes": "the ligand", "about": "These values are gathered from the members' own records, and the series may have further members that aren't given here. A pair of members is compared in the methods that have both. The methods disagree on it if two put it in opposite orders, each by more than any stated margin, and it's otherwise too close to tell if one is within that margin. Signs are counted likewise. A percentage is null where the mean size is within the margin. Agreement between methods doesn't show that they're right.", "quantities": [{"quantity": "the energy to take up the last ligand from its acid, in eV", "methods_and_checks": ["A model of a step in thermal atomic layer etching. Materials and reagents are varied systematically, so this pair needn't be a known or workable etch. Each value is the energy of its equation's right side less the left, so a large positive one is a very unfavourable step. What isn't in square brackets is a gas. Each gas is the one written molecule, though some would condense or form dimers, as those of Al and Ga do strongly. Plane-wave PAW DFT, with no zero-point terms. Learned potentials proposed the structures, r²SCAN+rVV10 converged them, and any other method is a single point on those. RPBE has no dispersion term, so can put a state that dispersion binds, as it does a large adsorbed molecule, far too high. This sort missed our check against the temperatures at which chlorosilanes and TiCl₄ begin to etch fluoride powders, which tests only an order. Over 17 cases, the energy of an atom's whole removal from one flat face in r²SCAN+rVV10 put 28 of 38 like pairs (74%) in the measured order, where the mark was 75% and chance gives 50%. Those cases rest on seven slabs, and no other ligand or sort of surface was tested. With two or more ligands on the atom, one search alone can miss a far lower form. "], "members": [{"member": "CH₃", "note": "[Ti with 2 CH₃] + CH₄ → [Ti with 3 CH₃] + HF. With 3 CH₃, the Ti atom has moved 2.0 Å from its site, and is already partly removed. By a learned potential, the surface with 3 CH₃ on its Ti atom and 3 F fewer is metastable by about 3.7 eV.", "r²SCAN+rVV10": 3.59, "HSE06-D3(BJ)": 3.51, "rev-vdW-DF2": 3.29, "RPBE": 2.83, "ωB97M-V": 3.5}, {"member": "Cl", "note": "[Ti with 2 Cl] + HCl → [Ti with 3 Cl] + HF. With 3 Cl, 1 of the surface's own O has changed site. That state's energy includes this, on which the methods can differ much. With 3 Cl, the Ti atom has moved 3.9 Å from its site, and is already partly removed. By a learned potential, the surface with 3 Cl on its Ti atom and 3 F fewer is metastable by about 1.5 eV.", "r²SCAN+rVV10": 1.53, "HSE06-D3(BJ)": 1.54, "rev-vdW-DF2": 1.34, "RPBE": 0.92, "ωB97M-V": 1.53}, {"member": "H", "note": "[Ti with 2 H] + H₂ → [Ti with 3 H] + HF. With 3 H, 1 H lies under the surface, and no way there was calculated. So that state's energy isn't that of binding on top. With 3 H, 1 of the surface's own O has changed site. That state's energy includes this, on which the methods can differ much. By a learned potential, the surface with 3 H on its Ti atom and 3 F fewer is metastable by about 3.5 eV.", "r²SCAN+rVV10": 2.7, "HSE06-D3(BJ)": 2.55, "rev-vdW-DF2": 2.48, "RPBE": 2.34, "ωB97M-V": 2.95}, {"member": "HCOO", "note": "[Ti with 2 HCOO] + HCOOH → [Ti with 3 HCOO] + HF. With 3 HCOO, 1 of the surface's own O has changed site. That state's energy includes this, on which the methods can differ much. With 3 HCOO, the Ti atom has moved 2.8 Å from its site, and is already partly removed.", "r²SCAN+rVV10": 0.29, "HSE06-D3(BJ)": 0.1, "rev-vdW-DF2": 0.2, "RPBE": 0.02, "ωB97M-V": 0.17}, {"member": "I", "note": "One of its states wasn't found as a sound minimum, though it may have one."}, {"member": "Me₂amd", "note": "[Ti with 2 Me₂amd] + H(Me₂amd) → [Ti with 3 Me₂amd] + HF. With 2 Me₂amd, a ligand is mainly bonded to a neighbouring Ti atom. With 3 Me₂amd, 1 of the surface's own O has changed site. That state's energy includes this, on which the methods can differ much. With 3 Me₂amd, the Ti atom has moved 4.1 Å from its site, and is already partly removed. Me₂amd is N,N'-dimethylacetamidinate. By a learned potential, the surface with 3 Me₂amd on its Ti atom and 3 F fewer is metastable by about 0.5 eV. Its own record lists a doubt.", "r²SCAN+rVV10": 1.19, "HSE06-D3(BJ)": 0.96, "rev-vdW-DF2": 1.01, "RPBE": 1.61, "ωB97M-V": 1.01}, {"member": "NMe₂", "note": "[Ti with 2 NMe₂] + HNMe₂ → [Ti with 3 NMe₂] + HF. With 3 NMe₂, 1 of the surface's own O has changed site. That state's energy includes this, on which the methods can differ much. With 3 NMe₂, the Ti atom has moved 2.7 Å from its site, and is already partly removed. NMe₂ is dimethylamide. By a learned potential, the surface with 3 NMe₂ on its Ti atom and 3 F fewer is metastable by about 0.7 eV.", "r²SCAN+rVV10": 1.71, "HSE06-D3(BJ)": 1.67, "rev-vdW-DF2": 1.41, "RPBE": 1.16}, {"member": "acac", "note": "[Ti with 2 acac] + Hacac → [Ti with 3 acac] + HF. With 3 acac, 1 of the surface's own O has changed site. That state's energy includes this, on which the methods can differ much. With 3 acac, the Ti atom has moved 2.8 Å from its site, and is already partly removed. acac is acetylacetonate. Its own record lists a doubt.", "r²SCAN+rVV10": 0.71, "HSE06-D3(BJ)": 0.43, "rev-vdW-DF2": 0.57, "RPBE": 0.79, "ωB97M-V": 0.51}, {"member": "hfac", "note": "[Ti with 2 hfac] + Hhfac → [Ti with 3 hfac] + HF. With 2 hfac, a ligand is mainly bonded to a neighbouring Ti atom. With 3 hfac, 1 of the surface's own O has changed site. That state's energy includes this, on which the methods can differ much. With 3 hfac, the Ti atom has moved 2.9 Å from its site, and is already partly removed. hfac is hexafluoroacetylacetonate. Its own record lists a doubt.", "r²SCAN+rVV10": 0.31, "HSE06-D3(BJ)": 0.42, "rev-vdW-DF2": 0.36, "RPBE": 0.99, "ωB97M-V": 0.23}], "agreement": {"margin": 0.03, "all methods but RPBE": {"on_each_member's_sign": {"agree": 8, "disagree": 0}, "on_each_pair's_order": {"agree": 26, "disagree": 0, "too_close_to_tell": 2}}, "all methods": {"on_each_member's_sign": {"agree": 7, "disagree": 0, "too_close_to_tell": 1}, "on_each_pair's_order": {"agree": 23, "disagree": 4, "too_close_to_tell": 1}}, "HSE06-D3(BJ) against r²SCAN+rVV10": {"on_each_member's_sign": {"agree": 8, "disagree": 0}, "on_each_pair's_order": {"agree": 26, "disagree": 0, "too_close_to_tell": 2}, "mean_difference": -0.106, "mean_absolute_difference_as_percent_of_the_mean_size": 9.1, "mean_absolute_difference_in_changes_between_members_as_percent_of_their_mean_size": 11.6}, "rev-vdW-DF2 against r²SCAN+rVV10": {"on_each_member's_sign": {"agree": 8, "disagree": 0}, "on_each_pair's_order": {"agree": 27, "disagree": 0, "too_close_to_tell": 1}, "mean_difference": -0.171, "mean_absolute_difference_as_percent_of_the_mean_size": 12.2, "mean_absolute_difference_in_changes_between_members_as_percent_of_their_mean_size": 9.8}, "ωB97M-V against r²SCAN+rVV10": {"on_each_member's_sign": {"agree": 7, "disagree": 0}, "on_each_pair's_order": {"agree": 20, "disagree": 0, "too_close_to_tell": 1}, "mean_difference": -0.06, "mean_absolute_difference_as_percent_of_the_mean_size": 8.9, "mean_absolute_difference_in_changes_between_members_as_percent_of_their_mean_size": 11.3}, "RPBE against r²SCAN+rVV10": {"on_each_member's_sign": {"agree": 7, "disagree": 0, "too_close_to_tell": 1}, "on_each_pair's_order": {"agree": 23, "disagree": 4, "too_close_to_tell": 1}, "mean_difference": -0.171, "mean_absolute_difference_as_percent_of_the_mean_size": 31.0, "mean_absolute_difference_in_changes_between_members_as_percent_of_their_mean_size": 44.8}}}, {"quantity": "the energy for the atom to leave with its ligands, in eV", "methods_and_checks": ["A model of a step in thermal atomic layer etching. Materials and reagents are varied systematically, so this pair needn't be a known or workable etch. Each value is the energy of its equation's right side less the left, so a large positive one is a very unfavourable step. What isn't in square brackets is a gas. Each gas is the one written molecule, though some would condense or form dimers, as those of Al and Ga do strongly. Plane-wave PAW DFT, with no zero-point terms. Learned potentials proposed the structures, r²SCAN+rVV10 converged them, and any other method is a single point on those. RPBE has no dispersion term, so can put a state that dispersion binds, as it does a large adsorbed molecule, far too high. This sort missed our check against the temperatures at which chlorosilanes and TiCl₄ begin to etch fluoride powders, which tests only an order. Over 17 cases, the energy of an atom's whole removal from one flat face in r²SCAN+rVV10 put 28 of 38 like pairs (74%) in the measured order, where the mark was 75% and chance gives 50%. Those cases rest on seven slabs, and no other ligand or sort of surface was tested. With two or more ligands on the atom, one search alone can miss a far lower form. "], "members": [{"member": "CH₃", "note": "[Ti with 3 CH₃] → [vacancy] + TiF(CH₃)₃. With 3 CH₃, the Ti atom has moved 2.0 Å from its site, and is already partly removed. Around the vacancy, 1 of the surface's own O has changed site. That state's energy includes this, on which the methods can differ much. By a learned potential, the surface with 3 CH₃ on its Ti atom and 3 F fewer is metastable by about 3.7 eV.", "r²SCAN+rVV10": 2.18, "HSE06-D3(BJ)": 2.29, "rev-vdW-DF2": 1.75, "RPBE": 0.09, "ωB97M-V": 2.17}, {"member": "Cl", "note": "[Ti with 3 Cl] → [vacancy] + TiFCl₃. With 3 Cl, 1 of the surface's own O has changed site. That state's energy includes this, on which the methods can differ much. With 3 Cl, the Ti atom has moved 3.9 Å from its site, and is already partly removed. Around the vacancy, 1 of the surface's own O has changed site. That state's energy includes this, on which the methods can differ much. By a learned potential, the surface with 3 Cl on its Ti atom and 3 F fewer is metastable by about 1.5 eV.", "r²SCAN+rVV10": 2.07, "HSE06-D3(BJ)": 2.22, "rev-vdW-DF2": 1.61, "RPBE": 0.08, "ωB97M-V": 2.11}, {"member": "H", "note": "[Ti with 3 H] → [vacancy] + TiH₃F. With 3 H, 1 H lies under the surface, and no way there was calculated. So that state's energy isn't that of binding on top. With 3 H, 1 of the surface's own O has changed site. That state's energy includes this, on which the methods can differ much. Around the vacancy, 1 of the surface's own O has changed site. That state's energy includes this, on which the methods can differ much. By a learned potential, the surface with 3 H on its Ti atom and 3 F fewer is metastable by about 3.5 eV.", "r²SCAN+rVV10": 3.96, "HSE06-D3(BJ)": 4.05, "rev-vdW-DF2": 3.54, "RPBE": 2.05, "ωB97M-V": 3.38}, {"member": "HCOO", "note": "[Ti with 3 HCOO] → [vacancy] + TiF(HCOO)₃. With 3 HCOO, 1 of the surface's own O has changed site. That state's energy includes this, on which the methods can differ much. With 3 HCOO, the Ti atom has moved 2.8 Å from its site, and is already partly removed. Around the vacancy, 1 of the surface's own O has changed site. That state's energy includes this, on which the methods can differ much.", "r²SCAN+rVV10": 3.51, "HSE06-D3(BJ)": 3.76, "rev-vdW-DF2": 3.02, "RPBE": 1.32, "ωB97M-V": 3.65}, {"member": "I", "note": "One of its states wasn't found as a sound minimum, though it may have one."}, {"member": "Me₂amd", "note": "[Ti with 3 Me₂amd] → [vacancy] + TiF(Me₂amd)₃. With 3 Me₂amd, 1 of the surface's own O has changed site. That state's energy includes this, on which the methods can differ much. With 3 Me₂amd, the Ti atom has moved 4.1 Å from its site, and is already partly removed. Around the vacancy, 1 of the surface's own O has changed site. That state's energy includes this, on which the methods can differ much. By a learned potential, the surface with 3 Me₂amd on its Ti atom and 3 F fewer is metastable by about 0.5 eV. Its own record lists a doubt.", "r²SCAN+rVV10": 3.33, "HSE06-D3(BJ)": 3.57, "rev-vdW-DF2": 2.76, "RPBE": -0.37, "ωB97M-V": 3.47}, {"member": "NMe₂", "note": "[Ti with 3 NMe₂] → [vacancy] + TiF(NMe₂)₃. With 3 NMe₂, 1 of the surface's own O has changed site. That state's energy includes this, on which the methods can differ much. With 3 NMe₂, the Ti atom has moved 2.7 Å from its site, and is already partly removed. Around the vacancy, 1 of the surface's own O has changed site. That state's energy includes this, on which the methods can differ much. By a learned potential, the surface with 3 NMe₂ on its Ti atom and 3 F fewer is metastable by about 0.7 eV.", "r²SCAN+rVV10": 3.19, "HSE06-D3(BJ)": 3.3, "rev-vdW-DF2": 2.62, "RPBE": 0.16}, {"member": "acac", "note": "[Ti with 3 acac] → [vacancy] + TiF(acac)₃. With 3 acac, 1 of the surface's own O has changed site. That state's energy includes this, on which the methods can differ much. With 3 acac, the Ti atom has moved 2.8 Å from its site, and is already partly removed. Around the vacancy, 1 of the surface's own O has changed site. That state's energy includes this, on which the methods can differ much. Its own record lists a doubt.", "r²SCAN+rVV10": 3.49, "HSE06-D3(BJ)": 3.89, "rev-vdW-DF2": 2.96, "RPBE": 0.22, "ωB97M-V": 3.67}, {"member": "hfac", "note": "[Ti with 3 hfac] → [vacancy] + TiF(hfac)₃. With 3 hfac, 1 of the surface's own O has changed site. That state's energy includes this, on which the methods can differ much. With 3 hfac, the Ti atom has moved 2.9 Å from its site, and is already partly removed. Around the vacancy, 1 of the surface's own O has changed site. That state's energy includes this, on which the methods can differ much. Its own record lists a doubt.", "r²SCAN+rVV10": 3.09, "HSE06-D3(BJ)": 2.91, "rev-vdW-DF2": 2.27, "RPBE": -0.79, "ωB97M-V": 3.16}], "agreement": {"margin": 0.03, "all methods but RPBE": {"on_each_member's_sign": {"agree": 8, "disagree": 0}, "on_each_pair's_order": {"agree": 24, "disagree": 4}}, "all methods": {"on_each_member's_sign": {"agree": 6, "disagree": 2}, "on_each_pair's_order": {"agree": 18, "disagree": 9, "too_close_to_tell": 1}}, "HSE06-D3(BJ) against r²SCAN+rVV10": {"on_each_member's_sign": {"agree": 8, "disagree": 0}, "on_each_pair's_order": {"agree": 27, "disagree": 0, "too_close_to_tell": 1}, "mean_difference": 0.146, "mean_absolute_difference_as_percent_of_the_mean_size": 6.2, "mean_absolute_difference_in_changes_between_members_as_percent_of_their_mean_size": 24.9}, "rev-vdW-DF2 against r²SCAN+rVV10": {"on_each_member's_sign": {"agree": 8, "disagree": 0}, "on_each_pair's_order": {"agree": 27, "disagree": 0, "too_close_to_tell": 1}, "mean_difference": -0.536, "mean_absolute_difference_as_percent_of_the_mean_size": 17.3, "mean_absolute_difference_in_changes_between_members_as_percent_of_their_mean_size": 18.2}, "ωB97M-V against r²SCAN+rVV10": {"on_each_member's_sign": {"agree": 7, "disagree": 0}, "on_each_pair's_order": {"agree": 17, "disagree": 3, "too_close_to_tell": 1}, "mean_difference": -0.00286, "mean_absolute_difference_as_percent_of_the_mean_size": 5.4, "mean_absolute_difference_in_changes_between_members_as_percent_of_their_mean_size": 30.7}, "RPBE against r²SCAN+rVV10": {"on_each_member's_sign": {"agree": 6, "disagree": 2}, "on_each_pair's_order": {"agree": 21, "disagree": 5, "too_close_to_tell": 2}, "mean_difference": -2.76, "mean_absolute_difference_as_percent_of_the_mean_size": 88.9, "mean_absolute_difference_in_changes_between_members_as_percent_of_their_mean_size": 125.9}}}, {"quantity": "the energy of the whole removal from this site, in eV", "methods_and_checks": ["A model of a step in thermal atomic layer etching. Materials and reagents are varied systematically, so this pair needn't be a known or workable etch. Each value is the energy of its equation's right side less the left, so a large positive one is a very unfavourable step. What isn't in square brackets is a gas. Each gas is the one written molecule, though some would condense or form dimers, as those of Al and Ga do strongly. Plane-wave PAW DFT, with no zero-point terms. Learned potentials proposed the structures, r²SCAN+rVV10 converged them, and any other method is a single point on those. RPBE has no dispersion term, so can put a state that dispersion binds, as it does a large adsorbed molecule, far too high. This sort missed our check against the temperatures at which chlorosilanes and TiCl₄ begin to etch fluoride powders, which tests only an order. Over 17 cases, the energy of an atom's whole removal from one flat face in r²SCAN+rVV10 put 28 of 38 like pairs (74%) in the measured order, where the mark was 75% and chance gives 50%. Those cases rest on seven slabs, and no other ligand or sort of surface was tested. With two or more ligands on the atom, one search alone can miss a far lower form. "], "members": [{"member": "CH₃", "note": "[surface] + 3 CH₄ → [vacancy] + TiF(CH₃)₃ + 3 HF. Around the vacancy, 1 of the surface's own O has changed site. That state's energy includes this, on which the methods can differ much.", "r²SCAN+rVV10": 10.37, "HSE06-D3(BJ)": 9.95, "rev-vdW-DF2": 9.51, "RPBE": 7.83, "ωB97M-V": 9.99}, {"member": "Cl", "note": "[surface] + 3 HCl → [vacancy] + TiFCl₃ + 3 HF. Around the vacancy, 1 of the surface's own O has changed site. That state's energy includes this, on which the methods can differ much.", "r²SCAN+rVV10": 4.18, "HSE06-D3(BJ)": 4.05, "rev-vdW-DF2": 3.48, "RPBE": 1.88, "ωB97M-V": 4.25}, {"member": "H", "note": "[surface] + 3 H₂ → [vacancy] + TiH₃F + 3 HF. Around the vacancy, 1 of the surface's own O has changed site. That state's energy includes this, on which the methods can differ much.", "r²SCAN+rVV10": 10.28, "HSE06-D3(BJ)": 9.62, "rev-vdW-DF2": 9.42, "RPBE": 7.44, "ωB97M-V": 9.59}, {"member": "HCOO", "note": "[surface] + 3 HCOOH → [vacancy] + TiF(HCOO)₃ + 3 HF. Around the vacancy, 1 of the surface's own O has changed site. That state's energy includes this, on which the methods can differ much.", "r²SCAN+rVV10": 4.52, "HSE06-D3(BJ)": 4.72, "rev-vdW-DF2": 4.0, "RPBE": 2.93, "ωB97M-V": 4.59}, {"member": "I", "note": "[surface] + 3 HI → [vacancy] + TiFI₃ + 3 HF. Around the vacancy, 1 of the surface's own O has changed site. That state's energy includes this, on which the methods can differ much.", "r²SCAN+rVV10": 4.42, "HSE06-D3(BJ)": 4.19, "rev-vdW-DF2": 3.74, "RPBE": 2.12, "ωB97M-V": 4.64}, {"member": "Me₂amd", "note": "[surface] + 3 H(Me₂amd) → [vacancy] + TiF(Me₂amd)₃ + 3 HF. Around the vacancy, 1 of the surface's own O has changed site. That state's energy includes this, on which the methods can differ much. Its own record lists a doubt.", "r²SCAN+rVV10": 5.33, "HSE06-D3(BJ)": 5.27, "rev-vdW-DF2": 4.63, "RPBE": 4.24, "ωB97M-V": 5.24}, {"member": "NMe₂", "note": "[surface] + 3 HNMe₂ → [vacancy] + TiF(NMe₂)₃ + 3 HF. Around the vacancy, 1 of the surface's own O has changed site. That state's energy includes this, on which the methods can differ much.", "r²SCAN+rVV10": 6.38, "HSE06-D3(BJ)": 6.2, "rev-vdW-DF2": 5.5, "RPBE": 4.32, "ωB97M-V": 6.34}, {"member": "acac", "note": "[surface] + 3 Hacac → [vacancy] + TiF(acac)₃ + 3 HF. Around the vacancy, 1 of the surface's own O has changed site. That state's energy includes this, on which the methods can differ much. Its own record lists a doubt.", "r²SCAN+rVV10": 4.24, "HSE06-D3(BJ)": 4.41, "rev-vdW-DF2": 3.76, "RPBE": 3.12, "ωB97M-V": 4.18}, {"member": "hfac", "note": "[surface] + 3 Hhfac → [vacancy] + TiF(hfac)₃ + 3 HF. Around the vacancy, 1 of the surface's own O has changed site. That state's energy includes this, on which the methods can differ much. Its own record lists a doubt.", "r²SCAN+rVV10": 3.9, "HSE06-D3(BJ)": 4.14, "rev-vdW-DF2": 3.45, "RPBE": 2.93, "ωB97M-V": 3.92}], "agreement": {"margin": 0.03, "all methods but RPBE": {"on_each_member's_sign": {"agree": 9, "disagree": 0}, "on_each_pair's_order": {"agree": 32, "disagree": 4}}, "all methods": {"on_each_member's_sign": {"agree": 9, "disagree": 0}, "on_each_pair's_order": {"agree": 29, "disagree": 6, "too_close_to_tell": 1}}, "HSE06-D3(BJ) against r²SCAN+rVV10": {"on_each_member's_sign": {"agree": 9, "disagree": 0}, "on_each_pair's_order": {"agree": 34, "disagree": 2}, "mean_difference": -0.119, "mean_absolute_difference_as_percent_of_the_mean_size": 4.3, "mean_absolute_difference_in_changes_between_members_as_percent_of_their_mean_size": 12.9}, "rev-vdW-DF2 against r²SCAN+rVV10": {"on_each_member's_sign": {"agree": 9, "disagree": 0}, "on_each_pair's_order": {"agree": 34, "disagree": 0, "too_close_to_tell": 2}, "mean_difference": -0.681, "mean_absolute_difference_as_percent_of_the_mean_size": 11.4, "mean_absolute_difference_in_changes_between_members_as_percent_of_their_mean_size": 7.2}, "ωB97M-V against r²SCAN+rVV10": {"on_each_member's_sign": {"agree": 9, "disagree": 0}, "on_each_pair's_order": {"agree": 34, "disagree": 2}, "mean_difference": -0.0978, "mean_absolute_difference_as_percent_of_the_mean_size": 3.1, "mean_absolute_difference_in_changes_between_members_as_percent_of_their_mean_size": 10.9}, "RPBE against r²SCAN+rVV10": {"on_each_member's_sign": {"agree": 9, "disagree": 0}, "on_each_pair's_order": {"agree": 31, "disagree": 4, "too_close_to_tell": 1}, "mean_difference": -1.87, "mean_absolute_difference_as_percent_of_the_mean_size": 31.4, "mean_absolute_difference_in_changes_between_members_as_percent_of_their_mean_size": 30.2}}}]}